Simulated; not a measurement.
{"formula": "Y4Ni3RuSi4", "space_group": "P-4m2", "property": "Bader charges", "method": {"name": "r²SCAN, with Bader's analysis of the density", "program": "our DFT code", "known_error": "In our tests on over 100 crystals, our DFT code's and VASP's mean charges of an element differed by 0.01 e in the median, and by about 0.3 e at most, in perchlorates, where our DFT code's match a calculation with all the electrons."}, "notes": ["Sites are numbered by element in the order of the structure's list, and are given only where an element's atoms differ by 0.05 e or more.", "A Bader charge is not an oxidation state: in a salt it's usually smaller, and in an alloy it also counts how the atoms share the space.", "Our own script averages the atoms' charges, and gives any maximum of the density on a bond between two like atoms of a non-metal or metalloid to those atoms.", "Electrons between the atoms, as in an electride, count as an atom's unless the density has a maximum there."], "caution": "The crystal's structure or ground state is in some doubt; see the notes after the results.", "structure": {"cell": {"a": 4.008, "c": 13.39}, "sites": [["Y", "2g", 0, 0.5, 0.1559], ["Y", "2g", 0, 0.5, 0.6673], ["Ni", "1a", 0, 0, 0], ["Ni", "1b", 0.5, 0.5, 0], ["Ni", "1c", 0.5, 0.5, 0.5], ["Ru", "1d", 0, 0, 0.5], ["Si", "2g", 0, 0.5, 0.401], ["Si", "2g", 0, 0.5, 0.9083]], "relaxed_in": "r²SCAN", "starting_structure": "a calculated one, made by putting other elements into a structure from the Materials Project or the Crystallography Open Database and relaxing it with the learned potential PET-OMat"}, "values": {"mean_charges_e": {"Y": 1.55, "Ni": -0.58, "Ru": -1.16, "Si": -0.82}, "charges_of_unlike_sites_e": {"Ni1": -0.63, "Ni2": -0.64, "Ni3": -0.48, "Si1": -0.71, "Si2": -0.93}, "mean_basin_volumes_Å3": {"Y": 16.8, "Ni": 13.7, "Ru": 19.1, "Si": 21.9}}, "ground_state": {"method": "r²SCAN", "program": "our DFT code", "energy_above_hull_meV_per_atom": 33, "magnetic_order": "ferromagnetic", "kind_of_order_is_decided_in_this_method": false}, "notes_on_the_results": {"notes": ["The remaining notes are on the crystal's structure and ground state.", "The magnetic order is undecided, since a rougher run with opposed spins, which are slight within the atomic spheres, ended near or below parallel spins and wasn't followed up. DFT often gives a metal weak moments that the real one lacks, so this one's may not be real."]}, "run_times": {"this_property": ["Our DFT code, r²SCAN single point with Bader charges (12 atoms, 432 k-points, spin-polarised): 84 s on 16 vCPUs (AMD EPYC)."]}}